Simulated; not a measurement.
{"formula": "Zr4Co2Ga5", "space_group": "P2/m", "property": "electric field gradients and quadrupole couplings", "method": {"name": "r²SCAN", "program": "dft", "known_error": "In our tests on 74 crystals, none a known magnet or with a U, 83 quadrupole couplings lay typically 10% from the measured ones, but small ones can be far off, and in four salts with nearly degenerate d orbitals Fe's Mössbauer splittings were mostly 1.6 to 3 times too large."}, "notes": ["The gradients are for atoms at rest. Vzz is the tensor's principal value of largest size. A coupling is the size of eQVzz/h, for the isotope's tabulated quadrupole moment Q (Stone, IAEA, INDC(NDS)-0833, 2021). A site's number counts its element's sites in the structure's order.", "The gradients are those of the magnetic state, whose order, uneven filling of the orbitals or slight distortion can give a site a gradient or an asymmetry that the structure's symmetry forbids. Where it makes a site's atoms differ, the largest is given. An NQR line leaves out the hyperfine field of that order, which would split it.", "The remaining notes are on the crystal's structure and ground state.", "r²SCAN puts the magnetic metals Cr, Fe and Co too low in energy beside many of their compounds, so one that has been made can seem unstable, most of all where that element is among its competing phases.", "r²SCAN can give a metal moments that are too large, or that the real one lacks, and can choose the wrong order."], "caution": "Some of these results are doubtful; see the notes after them.", "structure": {"cell": {"a": 6.824, "b": 3.202, "c": 8.715, "beta": 94.5}, "sites": [["Zr", "2m", 0.2635, 0, 0.555], ["Zr", "2m", 0.3317, 0, 0.1319], ["Co", "2n", 0.4304, 0.5, 0.3595], ["Ga", "1b", 0, 0.5, 0], ["Ga", "2n", 0.0542, 0.5, 0.3074], ["Ga", "2n", 0.3159, 0.5, 0.8421]], "relaxed_in": "r²SCAN", "starting_structure": "a calculated one from the Alexandria database"}, "values": {"sites": {"Zr1": {"Vzz_1e21_V_per_m2": 4.19, "asymmetry": 0.2, "isotope": "91Zr", "quadrupole_coupling_size_MHz": 17.8, "highest_NQR_line_MHz": 5.31}, "Zr2": {"Vzz_1e21_V_per_m2": -3.14, "asymmetry": 0.83, "isotope": "91Zr", "quadrupole_coupling_size_MHz": 13.4, "highest_NQR_line_MHz": 3.63}, "Co": {"Vzz_1e21_V_per_m2": 7.81, "asymmetry": 0.37, "isotope": "59Co", "quadrupole_coupling_size_MHz": 79.3, "highest_NQR_line_MHz": 16.8}, "Ga1": {"Vzz_1e21_V_per_m2": -9.55, "asymmetry": 0.03, "Vzz_axis": "at 61° to its shortest bond (to Ga)", "isotope": "69Ga", "quadrupole_coupling_size_MHz": 39.5, "highest_NQR_line_MHz": 19.8}, "Ga2": {"Vzz_1e21_V_per_m2": -7.39, "asymmetry": 0.35, "Vzz_axis": "at 17° to its shortest bond (to Co)", "isotope": "69Ga", "quadrupole_coupling_size_MHz": 30.6, "highest_NQR_line_MHz": 15.6}, "Ga3": {"Vzz_1e21_V_per_m2": -5.65, "asymmetry": 0.54, "Vzz_axis": "at 23° to its shortest bond (to Co)", "isotope": "69Ga", "quadrupole_coupling_size_MHz": 23.3, "highest_NQR_line_MHz": 12.2}}}, "ground_state": {"method": "r²SCAN", "program": "dft", "energy_above_hull_meV_per_atom": 109, "magnetic_order": "antiferromagnetic"}, "notes_on_the_results": {"notes": ["By Löwdin's projections, Ga1's p orbital along the axis of Vzz holds 0.89 electrons, and the two across it 0.68 each on average; Ga2's p orbital along the axis of Vzz holds 0.90 electrons, and the two across it 0.73 each on average; Ga3's p orbital along the axis of Vzz holds 0.88 electrons, and the two across it 0.74 each on average. These counts move charge from anions to cations, so they compare only between sites with like neighbours, and to about 0.03 electron. In our tests such counts followed large changes of a gradient, but not always those of about 10%.", "At Zr1, Zr2 and Co, a coarser mesh of k-points may change the gradient by up to a quarter, or by 0.04 × 10²¹ V/m² where it is small.", "Where the asymmetry is near 1, Vzz's sign and axis say little."]}, "run_times": {"this_property": ["r²SCAN single point with electric field gradients, 2 runs (22 atoms, spin-polarised): 64 s (240 k-points) and 76 s (500 k-points) on 16 vCPUs (AMD EPYC).", "r²SCAN single point (22 atoms, 240 k-points, spin-polarised): 88 s on 16 vCPUs (AMD EPYC).", "Together these used 61 vCPU-minutes."]}}